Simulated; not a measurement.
{"formula": "Pt2AuAl4", "space_group": "C2/m", "property": "optical response and colour of a metal", "method": {"name": "r²SCAN", "program": "dft", "known_error": "In our tests on 21 metals, its reflectance near 633 nm missed the measured one by 4 percentage points in the median, but by 19 to 28 in copper, TiN and AuAl₂, and in an earlier test by 38 in VN."}, "notes": ["The spectrum is that of independent particles, without local fields or spin–orbit coupling. The free electrons' damping isn't calculated, but taken as 0.1 eV. The transitions between bands are smeared by 0.1 eV, and their lifetimes, which would smooth peaks and dips, are left out.", "A reflectance is a flat surface's at normal incidence, and the colour is that of its mirror reflection in daylight. They and ε are means over polarisations. The film is free-standing and has that mean ε, and the sunlight is AM1.5G. The sphere is far smaller than the wavelength, and a value for a range is a mean over photon energy.", "The lowest plasmon is taken as the first energy at which ε₁ rises through zero with an ε₂ under 2, or under 5 if that zero is sharp. The strongest peak of energy loss can lie far higher. Over 8 eV ε₁ often grazes zero, so the plasmon can be many eV wide, and another zero could have counted. Its energy hasn't been tested against measurement."], "values": {"unscreened_plasma_energy_of_free_electrons_eV": 6.46, "least_unscreened_plasma_energy_over_polarisations_eV": 3.92, "polarisation_of_plasmon_and_onset": "in the direction in which the crystal conducts best", "lowest_plasmon_eV": 17.51, "interband_onset_eV": null, "reflectance_percent": {"450 nm": 55, "550 nm": 53, "633 nm": 58, "650 nm": 60}, "permittivity_at_633_nm": {"ε1": -7.4, "ε2": 9.6}, "interband_ε2": {"0.5 eV": 66, "0.75 eV": 38, "1 eV": 26, "1.25 eV": 19, "1.5 eV": 13, "2 eV": 8.9, "3 eV": 9.0, "5 eV": 7.7}, "plasmonic_quality_−ε1/ε2_at_633_nm": 0.76, "colour_CIELAB": {"L*": 79, "a*": 2, "b*": -1, "C*": 2}, "sunlight_absorbed_by_an_opaque_piece_percent": 33, "daylight_through_a_10_nm_film_percent": 39, "width_of_hyperbolic_range_eV": 0.1, "absorption_of_a_small_sphere_in_water_um2_per_um3": {"400 to 700 nm": 21, "700 to 1350 nm": 5.3}, "mean_interband_ε2_from_800_to_2500_nm": 29}, "structure": {"cell": {"a": 7.323, "b": 3.614, "c": 9.38, "beta": 104.13}, "sites": [["Pt", "4i", 0.0951, 0, 0.3026], ["Au", "2a", 0, 0, 0], ["Al", "4i", 0.1809, 0, 0.585], ["Al", "4i", 0.36, 0, 0.1613]], "relaxed_in": "r²SCAN", "starting_structure": "a calculated one from the Alexandria database"}, "ground_state": {"method": "r²SCAN", "program": "dft", "energy_above_hull_meV_per_atom": 115, "magnetic_order": "none"}, "notes_on_the_results": {"notes": ["The free electrons' plasma energy is 6.46 eV (8.1 along a, 6.6 along b and 3.9 perpendicular to the ab plane). The plasmon is given for light polarised in the direction in which the crystal conducts best. That polarisation's ε₁ first rises through zero at 3.53 eV, but with an ε₂ of 5.3 that is too damped to count as a plasmon. The lowest zero that is sharp, or has little loss, is the plasmon at 17.51 eV.", "Up to 8 eV, the mean ε₂ of the transitions between bands has a local peak of 11 at 2.6 eV. For light polarised in the direction in which the crystal conducts best, the ε₂ of the transitions between bands is already over 1 at 0.3 eV, the lowest energy that is looked at, so no onset is given. A clear window, in which it stays under 1 just above the plasmon, is looked for only where the plasmon lies under 5 eV.", "At 633 nm, by axis, ε is −16 + 7.9i at 4° from a, −7.3 + 15i along b and 1.4 + 6.4i nearly perpendicular to the ab plane. Depending on the polarisation, the reflectance runs from 31 to 82%, a contrast of 51 points.", "The absorption of a small sphere of it in water has no strong, clear peak between 0.5 and 5 eV, but rises to 67 μm² per μm³ by 5 eV. The sphere's plasmon needs ε₁ near −3.5 and a small ε₂.", "From 2.29 eV to 2.39 eV the crystal is hyperbolic: ε₁ is negative for one polarisation and positive for another, and in both larger in size than ε₂. The loss matters least at 2.36 eV, where ε is −9.7 + 7.3i along a and 8.6 + 8.4i perpendicular to the ab plane. Its lower end is set by the positive ε₁, and just beyond it ε is 7.3 + 7.4i nearly perpendicular to the ab plane. Its upper end is set by the positive ε₁, and just beyond it ε is 9.0 + 9.0i perpendicular to the ab plane."]}, "run_times": {"this_property": ["r²SCAN single point with independent-particle optics (7 atoms, 540 k-points, 83 bands, k·p interpolation between the k-points): 1.7 min on 4 vCPUs (Intel Xeon)."]}}